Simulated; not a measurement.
{"material": "amorphous SiO₂/largely crystalline HfO₂ with an oxide layer of 75% Sn and 25% Ge", "family": "dipole layers between amorphous silica and largely crystalline hafnia", "design": {"dopant": "Sn", "codopant": "Ge", "share": 25}, "added_cations_1e14_per_cm2": {"Ge": 1.81, "Sn": 5.44}, "method": "Learned potentials made this structure. NEP89 quenched the two films, and PET-MAD relaxed them, and then, with every mass set to 25 u, melted the middle of the stack at 5000 K, held it at 3200 K for 4.5 ps, cooled it to 1400 K in 9 ps and then to 100 K, and relaxed it. r²SCAN at 500 eV (PAW, Γ point, dipole correction) then relaxed it for up to 12 steps, towards 0.12 eV/Å. Atoms tagged 0 stayed where the potentials put them, and those tagged 2 moved as one body. The undoped stacks' and crystalline oxides' values were calculated beforehand in the DFT code, with the same PAW files. A threshold shift is the vacuum step of a blank, which is the same stack with a layer of HfO₂, less this stack's.", "check_against_measurements": "This method missed its check: for six elements, differences between mean shifts were 0.32 V off, where 0.25 was allowed and predicting no change gives 0.44. That supports a large change's direction, and not its size. The other quantities are unchecked. No measured shift was compared for Ge. No measured shift was compared for Sn.", "limits": "There is no silicon channel, gate metal or fixed charge, and the layer was put at the interface by hand. The potentials have no explicit long-range electrostatics. PET-MAD's energies favour large dipoles more than r²SCAN's do, so it probably exaggerates differences between layers. The slab's free faces can set its gap. The melt's height is fixed by an assumed volume for each oxide, which the added thickness mostly repeats.", "note": "This is one small glass. Its step scatters from glass to glass by 0.6 to 1.2 V, depending on the layer, so only the mean of many is a prediction. A state's shares are as the DFT code divides it among the atoms, and another division would give other shares.", "zero_of_the_shifts": "The blank only adds HfO₂ to HfO₂, which should shift nothing, yet its vacuum step lies 0.26 ± 0.05 V from that of the stack with no layer, for an unknown cause. So the zero of these shifts is unsure by about that much, and those from the blank were mostly more negative than the measured ones.", "threshold_shift_of_all_cells_V": {"mean": 0.03, "standard_error": 0.074, "cells": 123, "mean_from_the_stack_with_no_layer": 0.295}, "r2SCAN": {"vacuum_step_hafnia_less_silica_eV": -1.671, "slab_gap_eV": 3.091, "highest_filled_state_shares": {"Si": 0.0, "O": 0.95, "Hf": 0.04, "Sn": 0.01, "Ge": 0.0}, "lowest_empty_state_shares": {"Si": 0.03, "O": 0.59, "Hf": 0.03, "Sn": 0.3, "Ge": 0.05}, "threshold_shift_V": -0.731, "largest_force_left_eV_per_angstrom": 0.1, "dopants": {"Ge": {"effective_coordination_number": 3.8, "oxygen_bond_angstrom": 1.761, "share_of_its_oxygens_on_Si": 0.25, "share_of_its_oxygens_on_Hf": 0.38}, "Sn": {"effective_coordination_number": 4.66, "oxygen_bond_angstrom": 2.009, "share_of_its_oxygens_on_Si": 0.25, "share_of_its_oxygens_on_Hf": 0.5}}, "Si_O_Si_bridges": 43, "oxygens_on_one_Si": 10, "O_O_bonds": 0}, "structure_from_the_learned_potentials": {"cell_angstrom": [10.5, 10.5, 29.0], "elements": "Si O O O O O Si Si Si O O Si O O O O Si O Si O O Si Si O O O Si O O Si O O Si Si O Si O Si O O Si Si Si O O O O O Si O O O O O O O O O Si O O O Si O Si O Si O O O Si O Hf Hf Hf O O O O O O O O O O O O Hf Hf Hf O O Hf Hf Hf O Hf Hf O Hf Hf O O O O O Hf O O O Hf Hf O Hf O O O Hf O Hf O O O O O O O O Hf O O O O O O Hf Hf Hf O Hf O O O O O O O Sn Sn Sn O Ge Sn O O O Sn O O Ge O O O O O Sn O O", "tags": "111000101110100101011000000101000111100011001001010100101011011010010101222211222112211111121122212121211122111121112212211112222212212122211122111111111111111111111111", "positions_angstrom": [[9.917, 6.454, 10.833], [9.038, 5.515, 9.815], [5.909, 9.122, 10.038], [1.648, 9.165, 5.552], [3.771, 7.743, 5.174], [7.476, 1.032, 5.815], [4.32, 0.472, 12.435], [8.667, 5.42, 8.228], [10.317, 4.281, 12.81], [0.414, 0.492, 13.648], [5.554, 3.918, 10.942], [5.131, 8.196, 5.961], [6.258, 3.135, 15.423], [7.151, 5.95, 8.108], [3.136, 3.356, 7.117], [8.66, 10.217, 11.932], [9.757, 3.975, 6.205], [9.723, 5.766, 12.324], [4.71, 3.02, 7.089], [4.267, 1.544, 11.16], [1.964, 4.254, 9.299], [0.182, 9.459, 6.168], [2.316, 7.725, 5.87], [6.136, 0.165, 7.837], [9.752, 8.157, 5.83], [8.655, 4.036, 7.394], [6.038, 0.501, 6.277], [4.355, 9.384, 11.976], [9.465, 2.635, 5.4], [1.857, 4.966, 10.738], [4.958, 1.707, 6.151], [1.26, 6.576, 5.451], [10.224, 6.617, 6.015], [4.839, 8.248, 10.884], [2.999, 0.57, 13.382], [5.35, 2.432, 10.235], [3.23, 7.042, 14.372], [5.891, 5.716, 7.119], [1.317, 1.88, 8.418], [0.708, 3.971, 6.922], [6.665, 10.375, 9.337], [4.856, 5.219, 11.744], [0.189, 0.71, 8.577], [9.818, 6.382, 7.587], [1.811, 9.497, 15.306], [0.458, 9.828, 7.744], [9.933, 0.17, 5.452], [6.565, 1.309, 10.152], [9.016, 1.282, 6.168], [5.392, 6.79, 11.467], [6.062, 6.858, 5.945], [10.473, 0.169, 10.1], [9.345, 1.273, 7.789], [4.539, 5.926, 8.01], [3.664, 7.788, 9.83], [2.402, 7.455, 7.48], [1.857, 1.771, 15.492], [9.585, 5.311, 5.277], [1.792, 0.551, 14.436], [1.001, 6.324, 10.506], [4.741, 8.423, 7.532], [7.298, 8.371, 15.12], [3.065, 8.249, 15.431], [5.104, 2.772, 8.633], [9.253, 9.632, 10.548], [5.697, 9.625, 5.454], [1.774, 3.389, 7.988], [3.331, 5.268, 11.24], [5.662, 4.224, 6.519], [9.284, 3.059, 12.503], [3.788, 7.325, 8.287], [8.188, 9.825, 9.346], [4.384, 4.582, 23.386], [7.884, 9.835, 23.405], [6.134, 1.918, 22.29], [7.884, 0.803, 22.012], [5.576, 0.941, 13.365], [9.483, 10.027, 19.493], [6.136, 8.541, 23.774], [4.385, 3.33, 21.802], [7.888, 8.584, 21.819], [4.299, 10.238, 18.19], [4.375, 2.275, 18.279], [6.132, 5.73, 23.819], [6.131, 0.484, 23.826], [6.079, 7.414, 20.18], [6.126, 2.197, 20.159], [2.647, 6.111, 18.206], [4.432, 8.826, 19.689], [1.101, 3.556, 16.075], [2.583, 7.476, 19.756], [4.384, 0.802, 22.004], [7.797, 8.812, 19.654], [0.854, 3.656, 19.71], [4.383, 9.837, 23.401], [0.884, 0.804, 22.005], [0.884, 4.584, 23.392], [7.846, 3.405, 19.653], [4.386, 8.582, 21.818], [6.038, 0.912, 18.483], [7.882, 4.582, 23.39], [1.137, 2.439, 18.055], [2.634, 0.487, 23.822], [9.518, 4.722, 19.687], [5.111, 7.838, 17.95], [4.361, 5.164, 18.271], [2.636, 7.172, 22.299], [9.63, 3.29, 23.765], [9.787, 7.485, 20.126], [5.937, 0.569, 16.272], [4.391, 3.678, 19.737], [0.816, 8.999, 19.657], [9.637, 8.543, 23.775], [6.177, 6.066, 18.38], [6.192, 4.708, 19.97], [1.107, 10.397, 18.146], [7.884, 6.058, 22.006], [9.633, 1.921, 22.294], [8.033, 5.111, 14.324], [9.635, 7.174, 22.3], [2.636, 5.731, 23.82], [2.642, 9.993, 20.092], [9.751, 2.226, 20.048], [6.096, 10.026, 20.06], [2.59, 2.222, 20.212], [2.635, 3.291, 23.757], [0.879, 3.33, 21.808], [9.635, 0.486, 23.826], [2.634, 1.92, 22.288], [7.883, 3.331, 21.805], [10.204, 7.9, 14.969], [9.634, 5.731, 23.82], [0.886, 6.055, 22.006], [0.27, 7.99, 17.793], [0.884, 8.581, 21.818], [9.825, 1.146, 18.022], [0.884, 9.837, 23.401], [6.135, 7.173, 22.298], [6.133, 3.289, 23.759], [2.74, 0.963, 18.658], [2.568, 4.725, 19.897], [2.82, 4.688, 16.103], [4.385, 6.056, 22.001], [2.634, 8.543, 23.772], [4.368, 9.157, 15.375], [4.934, 4.866, 13.316], [7.902, 7.225, 18.314], [9.674, 6.273, 18.398], [9.214, 1.194, 13.052], [8.512, 6.866, 15.038], [7.88, 1.82, 18.291], [6.348, 1.482, 14.847], [8.006, 3.986, 16.001], [9.727, 10.39, 16.439], [1.093, 4.029, 11.809], [8.058, 1.289, 14.584], [5.995, 8.976, 16.46], [9.244, 5.707, 16.518], [7.21, 9.707, 17.905], [0.168, 8.967, 16.258], [0.376, 4.203, 14.34], [9.634, 2.893, 16.557], [0.897, 5.1, 17.968], [2.651, 7.567, 16.824], [9.567, 8.044, 10.762], [4.354, 5.5, 15.072], [5.903, 5.991, 16.194], [7.419, 4.42, 17.878]]}, "structure_after_r2SCAN": {"cell_angstrom": [10.5, 10.5, 29.0], "elements": "Si O O O O O Si Si Si O O Si O O O O Si O Si O O Si Si O O O Si O O Si O O Si Si O Si O Si O O Si Si Si O O O O O Si O O O O O O O O O Si O O O Si O Si O Si O O O Si O Hf Hf Hf O O O O O O O O O O O O Hf Hf Hf O O Hf Hf Hf O Hf Hf O Hf Hf O O O O O Hf O O O Hf Hf O Hf O O O Hf O Hf O O O O O O O O Hf O O O O O O Hf Hf Hf O Hf O O O O O O O Sn Sn Sn O Ge Sn O O O Sn O O Ge O O O O O Sn O O", "tags": "111000101110100101011000000101000111100011001001010100101011011010010101222211222112211111121122212121211122111121112212211112222212212122211122111111111111111111111111", "positions_angstrom": [[9.939, 6.519, 10.778], [9.058, 5.542, 9.803], [5.948, 9.102, 10.016], [1.648, 9.165, 5.552], [3.771, 7.743, 5.174], [7.476, 1.032, 5.815], [4.248, 0.475, 12.253], [8.667, 5.42, 8.228], [10.29, 4.289, 12.597], [0.319, 0.637, 13.396], [5.618, 3.894, 10.874], [5.131, 8.196, 5.961], [5.959, 3.252, 15.294], [7.151, 5.95, 8.108], [3.136, 3.356, 7.117], [8.559, 10.27, 11.883], [9.757, 3.975, 6.205], [9.738, 5.815, 12.253], [4.71, 3.02, 7.089], [4.2, 1.529, 10.976], [1.908, 4.307, 9.252], [0.182, 9.459, 6.168], [2.316, 7.725, 5.87], [6.136, 0.165, 7.837], [9.752, 8.157, 5.83], [8.655, 4.036, 7.394], [6.038, 0.501, 6.277], [4.336, 9.376, 11.9], [9.465, 2.635, 5.4], [1.896, 5.062, 10.658], [4.958, 1.707, 6.151], [1.26, 6.576, 5.451], [10.224, 6.617, 6.015], [4.869, 8.235, 10.848], [2.908, 0.61, 13.145], [5.368, 2.414, 10.189], [3.181, 6.994, 14.044], [5.891, 5.716, 7.119], [1.317, 1.88, 8.418], [0.708, 3.971, 6.922], [6.679, 10.369, 9.32], [4.9, 5.208, 11.604], [0.189, 0.71, 8.577], [9.818, 6.382, 7.587], [1.633, 9.442, 14.901], [0.458, 9.828, 7.744], [9.933, 0.17, 5.452], [6.584, 1.295, 10.152], [9.016, 1.282, 6.168], [5.46, 6.785, 11.417], [6.062, 6.858, 5.945], [10.456, 0.197, 10.107], [9.345, 1.273, 7.789], [4.539, 5.926, 8.01], [3.678, 7.794, 9.821], [2.402, 7.455, 7.48], [1.822, 1.704, 15.311], [9.585, 5.311, 5.277], [1.695, 0.556, 14.186], [1.024, 6.414, 10.452], [4.741, 8.423, 7.532], [7.146, 8.395, 14.674], [2.921, 8.22, 15.065], [5.104, 2.772, 8.633], [9.229, 9.67, 10.532], [5.697, 9.625, 5.454], [1.774, 3.389, 7.988], [3.41, 5.329, 11.025], [5.662, 4.224, 6.519], [9.329, 3.094, 12.034], [3.788, 7.325, 8.287], [8.202, 9.827, 9.296], [4.271, 4.585, 22.957], [7.771, 9.837, 22.975], [6.021, 1.92, 21.86], [7.771, 0.805, 21.582], [5.529, 1.003, 13.113], [9.352, 10.023, 19.097], [6.023, 8.543, 23.344], [4.272, 3.332, 21.372], [7.775, 8.587, 21.389], [4.183, 10.228, 17.772], [4.263, 2.267, 17.847], [6.019, 5.732, 23.389], [6.018, 0.486, 23.396], [5.975, 7.415, 19.76], [5.998, 2.201, 19.726], [2.56, 6.09, 17.825], [4.303, 8.836, 19.276], [1.033, 3.523, 15.835], [2.465, 7.465, 19.362], [4.271, 0.804, 21.575], [7.685, 8.812, 19.236], [0.73, 3.676, 19.322], [4.27, 9.839, 22.972], [0.771, 0.806, 21.575], [0.771, 4.586, 22.962], [7.728, 3.398, 19.227], [4.273, 8.584, 21.388], [5.916, 0.895, 18.065], [7.77, 4.585, 22.96], [1.052, 2.448, 17.708], [2.521, 0.489, 23.393], [9.397, 4.728, 19.253], [4.943, 7.816, 17.566], [4.285, 5.149, 17.845], [2.523, 7.175, 21.869], [9.518, 3.293, 23.335], [9.691, 7.474, 19.688], [5.868, 0.56, 15.888], [4.294, 3.656, 19.31], [0.694, 8.996, 19.229], [9.524, 8.545, 23.345], [6.081, 6.077, 18.02], [6.086, 4.708, 19.587], [0.956, 10.417, 17.756], [7.772, 6.06, 21.577], [9.52, 1.923, 21.864], [7.839, 5.019, 13.945], [9.522, 7.176, 21.87], [2.523, 5.734, 23.39], [2.522, 9.989, 19.659], [9.638, 2.23, 19.627], [5.987, 10.024, 19.643], [2.503, 2.217, 19.792], [2.522, 3.293, 23.327], [0.766, 3.333, 21.378], [9.522, 0.488, 23.396], [2.521, 1.922, 21.858], [7.77, 3.333, 21.375], [9.954, 7.88, 14.522], [9.521, 5.733, 23.39], [0.773, 6.058, 21.576], [0.086, 8.018, 17.34], [0.771, 8.584, 21.388], [9.706, 1.143, 17.64], [0.771, 9.84, 22.971], [6.022, 7.176, 21.868], [6.02, 3.291, 23.329], [2.624, 0.961, 18.229], [2.466, 4.715, 19.47], [2.729, 4.675, 15.791], [4.272, 6.058, 21.571], [2.521, 8.546, 23.342], [4.182, 9.191, 15.033], [4.864, 4.753, 13.141], [7.796, 7.223, 17.899], [9.558, 6.272, 17.952], [9.114, 1.347, 12.855], [8.268, 6.806, 14.631], [7.752, 1.787, 17.89], [6.145, 1.664, 14.593], [7.926, 3.9, 15.614], [9.58, 10.416, 15.994], [1.195, 4.149, 11.78], [7.9, 1.902, 14.293], [5.841, 8.927, 16.049], [9.097, 5.695, 16.09], [7.066, 9.653, 17.479], [-0.05, 8.946, 15.79], [0.166, 4.056, 14.146], [9.55, 2.897, 16.325], [0.785, 5.11, 17.56], [2.485, 7.55, 16.451], [9.557, 8.093, 10.756], [4.296, 5.474, 14.838], [5.858, 6.161, 15.82], [7.298, 4.415, 17.475]]}, "run_times": ["melt and quench of 2 cells with the learned potential PET-MAD, 64 runs (168 atoms): 3,478 to 8,667 s each on 4 vCPUs (AMD EPYC).", "r²SCAN relaxation, 128 runs (168 atoms): 98 to 833 s each on 16 vCPUs (AMD EPYC, Intel Xeon).", "HSE06 single point, 4 runs (168 atoms): 520 to 907 s each on 16 vCPUs (AMD EPYC, Intel Xeon)."]}